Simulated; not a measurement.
{"material": "amorphous Al₀.₆Mg₀.₄O₁.₃ on GaN", "family": "amorphous insulators on GaN and silicon carbide", "design": {"channel": "GaN", "host": "Al", "guest": "Mg", "share": 0.4, "nitrogen": 0}, "what": "one cell of amorphous Al₀.₆Mg₀.₄O₁.₃", "formula": "Al34Mg23O74", "method": "Quenched from the melt with the learned potential PET-MAD, which also gave the vibrations, and relaxed with its cell in r²SCAN (our DFT code). The gap with vibrations is from one snapshot, so its difference from the gap at rest is noisy. A gap is at Γ. It passes over one filled level for every 20 anions, and up to as many empty ones that are spread over fewer than ten atoms. The optical permittivity is from r²SCAN in VASP.", "check_against_measurements": {"summary": "Barriers for holes were compared with 18 photoemission values from three groups, mostly of simple oxides on GaN. A change of insulator within one group's values was 0.63 eV off, against 1.03 eV for predicting no change, but among the metal oxides alone it was hardly better than predicting no change. Barriers for electrons failed the same check (1.6 eV off, no better than no change), and oxynitrides, the interface's own dipole and the other properties are unchecked.", "properties": {"barrier for holes": {"bar": "missed, with an error in a change of 0.63 eV, where 0.5 was allowed and predicting no change gives 1.03", "least_change_taken_as_resolved": "0.65 eV"}}, "failed": {"barrier for electrons": "an error in a change of 1.63 eV, against a bar of 0.50 and 1.60 for predicting no change"}}, "known_limit": "Against 12 measured cases on GaN and SiC, ten of this method's conduction edges were within about 0.8 eV, as often high as low. MgO's was about 3 eV too low, and that of an oxide of Al and Ti 1.5 eV too high. So a change in the barrier for electrons between insulators was no better than predicting none.", "caveats": ["By our own rule, a cell is partly crystallised if its cations' strongest Bragg peak is over half a perfect crystal's. Glassy ones have 0.15 to 0.4 of it, and some lie between.", "The hybrid's gaps of these glasses can miss those of real films by about 2 eV either way. Silica's is 9.9 eV against a measured 8.9 (Afanas'ev and Stesmans, 2000), and MgO's barriers on GaN are 2.3 eV for holes and 0.1 for electrons, against a measured 1.2 and 2.8 (Supardan and colleagues, 2019)."], "quench_ps": 14.7, "partly_crystallised": false, "density_g_cm3": 2.858, "optical_permittivity_zz": 2.663, "gap_ev": {"r2scan": 3.952, "hse06": 5.003, "dielectric_dependent_pbe0": 6.977, "dielectric_dependent_pbe0_with_vibrations": 6.869}, "cations": {"Al": {"anions_around": 4.235, "median_bond_angstrom": 1.775}, "Mg": {"anions_around": 4.652, "median_bond_angstrom": 2.043}}, "largest_force_left_ev_angstrom": 0.072, "structure_from_learned_potential": {"lattice_angstrom": [[11.576, 0.0, 0.0], [0.0, 11.576, 0.0], [0.0, 0.0, 11.576]], "sites_fractional": [["Al", 0.5921, 0.0109, 0.2968], ["Al", 0.667, 0.939, 0.8026], ["Mg", 0.6864, 0.6563, 0.8029], ["O", 0.7503, 0.2764, 0.2597], ["O", 0.3162, 0.2203, 0.4081], ["Al", 0.8389, 0.3267, 0.1445], ["Al", 0.8594, 0.5509, 0.9792], ["Al", 0.1998, 0.5913, 0.3668], ["Mg", 0.4823, 0.26, 0.36], ["O", 0.4996, 0.0942, 0.3803], ["O", 0.9474, 0.5377, 0.625], ["Al", 0.6011, 0.2968, 0.602], ["O", 0.6944, 0.4759, 0.9431], ["O", 0.5869, 0.5681, 0.1367], ["O", 0.6634, 0.0539, 0.9044], ["O", 0.5848, 0.8045, 0.0793], ["O", 0.0918, 0.9551, 0.1281], ["O", 0.0614, 0.9252, 0.495], ["Mg", 0.2778, 0.683, 0.1277], ["O", 0.8541, 0.633, 0.8429], ["Al", 0.9267, 0.5787, 0.482], ["O", 0.3283, 0.4571, 0.8058], ["Mg", 0.0644, 0.4878, 0.1464], ["O", 0.7293, 0.2713, 0.7834], ["O", 0.5231, 0.8764, 0.2765], ["Al", 0.8061, 0.1352, 0.2825], ["O", 0.4148, 0.6887, 0.2265], ["O", 0.8284, 0.4788, 0.1353], ["O", 0.4515, 0.7977, 0.5151], ["Mg", 0.1186, 0.8136, 0.7509], ["O", 0.1021, 0.6328, 0.7771], ["Mg", 0.8364, 0.0837, 0.9905], ["O", 0.246, 0.6121, 0.9794], ["Al", 0.4356, 0.3094, 0.0649], ["O", 0.9879, 0.3251, 0.1838], ["Mg", 0.7785, 0.8374, 0.3657], ["Mg", 0.8012, 0.7996, 0.6098], ["Mg", 0.4426, 0.8962, 0.1032], ["O", 0.5454, 0.9079, 0.7142], ["O", 0.4258, 0.4518, 0.0112], ["Al", 0.5605, 0.7336, 0.214], ["Al", 0.174, 0.2539, 0.0618], ["O", 0.5057, 0.3552, 0.4946], ["O", 0.6257, 0.0672, 0.1621], ["Mg", 0.8548, 0.2406, 0.6694], ["Al", 0.5802, 0.099, 0.0261], ["O", 0.1851, 0.1834, 0.1948], ["O", 0.5476, 0.2426, 0.9875], ["O", 0.9125, 0.1962, 0.3861], ["Al", 0.0195, 0.3269, 0.8776], ["Al", 0.2706, 0.4638, 0.9552], ["Al", 0.3434, 0.1001, 0.9234], ["O", 0.289, 0.8416, 0.0778], ["Al", 0.3523, 0.0721, 0.4145], ["Mg", 0.3796, 0.8144, 0.3534], ["Al", 0.9401, 0.9412, 0.1672], ["O", 0.7316, 0.0292, 0.3616], ["Al", 0.0045, 0.0747, 0.4706], ["O", 0.5315, 0.5971, 0.848], ["O", 0.3166, 0.4831, 0.3791], ["Al", 0.3291, 0.7269, 0.5665], ["O", 0.8483, 0.8946, 0.049], ["O", 0.7738, 0.9498, 0.696], ["Al", 0.0404, 0.2283, 0.2915], ["O", 0.7153, 0.8149, 0.8762], ["O", 0.2334, 0.3499, 0.6164], ["Al", 0.5579, 0.5276, 0.9856], ["O", 0.3989, 0.1488, 0.7895], ["Al", 0.179, 0.9732, 0.5861], ["Al", 0.1743, 0.9043, 0.0077], ["O", 0.061, 0.0741, 0.3254], ["Al", 0.5759, 0.815, 0.5934], ["Al", 0.4548, 0.5138, 0.7461], ["O", 0.4469, 0.0282, 0.0053], ["O", 0.582, 0.1454, 0.6358], ["O", 0.742, 0.2895, 0.5491], ["Mg", 0.0737, 0.1008, 0.8401], ["O", 0.2647, 0.7128, 0.4298], ["O", 0.6812, 0.8765, 0.5035], ["O", 0.4342, 0.3369, 0.2159], ["O", 0.3262, 0.0193, 0.5534], ["Al", 0.7244, 0.8064, 0.0278], ["O", 0.5389, 0.561, 0.3982], ["O", 0.2095, 0.3981, 0.0972], ["O", 0.005, 0.5879, 0.0211], ["O", 0.2929, 0.976, 0.3098], ["O", 0.2136, 0.0231, 0.9207], ["O", 0.698, 0.6995, 0.2827], ["Mg", 0.6902, 0.6135, 0.4473], ["Al", 0.1951, 0.2629, 0.4998], ["O", 0.9976, 0.2419, 0.7567], ["O", 0.944, 0.7986, 0.7143], ["Mg", 0.4577, 0.5183, 0.2504], ["Mg", 0.578, 0.2028, 0.8119], ["Mg", 0.45, 0.0405, 0.664], ["O", 0.0893, 0.9824, 0.7141], ["O", 0.0639, 0.2133, 0.971], ["O", 0.0874, 0.8044, 0.9258], ["Mg", 0.3522, 0.3027, 0.7257], ["Mg", 0.7181, 0.0464, 0.5489], ["O", 0.8838, 0.083, 0.1646], ["O", 0.3955, 0.58, 0.6117], ["O", 0.1205, 0.3245, 0.3802], ["O", 0.1304, 0.1317, 0.5395], ["O", 0.2403, 0.822, 0.6422], ["Mg", 0.909, 0.8378, 0.8938], ["O", 0.6634, 0.693, 0.6359], ["Mg", 0.0194, 0.7865, 0.4098], ["Mg", 0.8088, 0.3396, 0.4087], ["O", 0.8169, 0.5041, 0.4109], ["Al", 0.7633, 0.3436, 0.9078], ["Al", 0.7366, 0.5906, 0.1766], ["O", 0.9253, 0.0105, 0.8587], ["O", 0.9246, 0.8549, 0.286], ["Mg", 0.2646, 0.3386, 0.279], ["O", 0.0607, 0.6137, 0.4249], ["O", 0.1374, 0.4193, 0.8795], ["Al", 0.9548, 0.6383, 0.732], ["O", 0.7923, 0.2479, 0.0223], ["Al", 0.1725, 0.0332, 0.2363], ["Al", 0.4347, 0.4925, 0.4824], ["Al", 0.1088, 0.647, 0.932], ["O", 0.9002, 0.4128, 0.9106], ["O", 0.8961, 0.0795, 0.5851], ["Al", 0.9291, 0.9816, 0.7049], ["O", 0.5176, 0.3722, 0.7155], ["O", 0.862, 0.7216, 0.4754], ["O", 0.1702, 0.5978, 0.2213], ["O", 0.3157, 0.2315, 0.0003], ["O", 0.7813, 0.6701, 0.055], ["Mg", 0.1715, 0.4725, 0.7203]]}, "structure_after_r2scan": {"lattice_angstrom": [[11.631, 0.098, -0.115], [0.098, 11.371, -0.196], [-0.115, -0.196, 11.694]], "sites_fractional": [["Al", 0.5902, 0.0102, 0.2961], ["Al", 0.6681, 0.9391, 0.8016], ["Mg", 0.6863, 0.6531, 0.8], ["O", 0.752, 0.2787, 0.2602], ["O", 0.3151, 0.2199, 0.4102], ["Al", 0.8411, 0.3266, 0.1487], ["Al", 0.8628, 0.5548, 0.9783], ["Al", 0.1996, 0.5918, 0.3685], ["Mg", 0.4785, 0.2589, 0.3607], ["O", 0.499, 0.0921, 0.3842], ["O", 0.9403, 0.5379, 0.6208], ["Al", 0.5973, 0.2935, 0.6037], ["O", 0.695, 0.4781, 0.9411], ["O", 0.5893, 0.5684, 0.1345], ["O", 0.6654, 0.0545, 0.9069], ["O", 0.5851, 0.8039, 0.0774], ["O", 0.0892, 0.9547, 0.1272], ["O", 0.0665, 0.9236, 0.4901], ["Mg", 0.2737, 0.6862, 0.1313], ["O", 0.8577, 0.6366, 0.8436], ["Al", 0.9276, 0.5792, 0.4794], ["O", 0.3291, 0.4602, 0.8079], ["Mg", 0.063, 0.4929, 0.148], ["O", 0.7305, 0.2677, 0.7852], ["O", 0.5221, 0.8746, 0.2749], ["Al", 0.8048, 0.1346, 0.2847], ["O", 0.4154, 0.6854, 0.2238], ["O", 0.835, 0.4808, 0.1341], ["O", 0.4531, 0.7985, 0.5146], ["Mg", 0.1204, 0.8136, 0.7506], ["O", 0.1001, 0.63, 0.7768], ["Mg", 0.8381, 0.0832, 0.9903], ["O", 0.244, 0.6143, 0.9818], ["Al", 0.4353, 0.3103, 0.0662], ["O", 0.9892, 0.3245, 0.189], ["Mg", 0.7795, 0.8388, 0.3641], ["Mg", 0.8018, 0.7992, 0.6063], ["Mg", 0.4431, 0.8993, 0.1009], ["O", 0.5468, 0.9056, 0.7142], ["O", 0.4258, 0.4545, 0.0142], ["Al", 0.5601, 0.731, 0.2079], ["Al", 0.1761, 0.2531, 0.0642], ["O", 0.5056, 0.3553, 0.4966], ["O", 0.6151, 0.0672, 0.1633], ["Mg", 0.8538, 0.2381, 0.6712], ["Al", 0.5795, 0.0984, 0.0252], ["O", 0.1919, 0.181, 0.1934], ["O", 0.5476, 0.2442, 0.9889], ["O", 0.9114, 0.1958, 0.3902], ["Al", 0.0219, 0.3277, 0.8776], ["Al", 0.2711, 0.4633, 0.9568], ["Al", 0.3428, 0.0983, 0.9204], ["O", 0.289, 0.8463, 0.0809], ["Al", 0.3528, 0.0697, 0.4173], ["Mg", 0.3821, 0.811, 0.353], ["Al", 0.94, 0.9398, 0.1658], ["O", 0.7306, 0.0281, 0.3588], ["Al", 0.0055, 0.0731, 0.4701], ["O", 0.5309, 0.5989, 0.8488], ["O", 0.3163, 0.4821, 0.3796], ["Al", 0.3325, 0.7308, 0.5666], ["O", 0.8474, 0.8965, 0.0455], ["O", 0.7726, 0.9521, 0.6975], ["Al", 0.0362, 0.2305, 0.2978], ["O", 0.7141, 0.8143, 0.8747], ["O", 0.2354, 0.3509, 0.6179], ["Al", 0.5574, 0.5282, 0.9835], ["O", 0.3968, 0.147, 0.7904], ["Al", 0.1786, 0.974, 0.5869], ["Al", 0.1737, 0.906, 0.0081], ["O", 0.0652, 0.077, 0.3263], ["Al", 0.5789, 0.8137, 0.5913], ["Al", 0.4518, 0.5154, 0.7467], ["O", 0.4489, 0.0255, 0.9978], ["O", 0.5775, 0.1426, 0.6371], ["O", 0.7371, 0.2817, 0.5509], ["Mg", 0.0732, 0.0988, 0.8417], ["O", 0.2666, 0.7147, 0.4311], ["O", 0.6803, 0.8756, 0.5023], ["O", 0.4327, 0.3345, 0.2168], ["O", 0.3241, 0.0193, 0.5531], ["Al", 0.7227, 0.8089, 0.0248], ["O", 0.5384, 0.5589, 0.3966], ["O", 0.208, 0.4014, 0.0987], ["O", 0.0068, 0.5919, 0.0213], ["O", 0.2932, 0.9724, 0.3114], ["O", 0.2136, 0.0215, 0.9209], ["O", 0.6975, 0.6995, 0.2814], ["Mg", 0.6894, 0.6145, 0.4415], ["Al", 0.1946, 0.2634, 0.5006], ["O", 0.9969, 0.2388, 0.7577], ["O", 0.9437, 0.7985, 0.7121], ["Mg", 0.4591, 0.516, 0.2483], ["Mg", 0.5786, 0.2052, 0.8138], ["Mg", 0.4482, 0.0365, 0.6645], ["O", 0.0876, 0.9824, 0.7118], ["O", 0.0651, 0.216, 0.9719], ["O", 0.0872, 0.8059, 0.9238], ["Mg", 0.353, 0.3012, 0.7262], ["Mg", 0.7156, 0.0478, 0.5496], ["O", 0.8819, 0.0843, 0.1669], ["O", 0.3983, 0.5821, 0.612], ["O", 0.1199, 0.3272, 0.3838], ["O", 0.1284, 0.1346, 0.5421], ["O", 0.2434, 0.8243, 0.6465], ["Mg", 0.9069, 0.8359, 0.8911], ["O", 0.6682, 0.6905, 0.6326], ["Mg", 0.0195, 0.7848, 0.4038], ["Mg", 0.8026, 0.3382, 0.4153], ["O", 0.8169, 0.5031, 0.409], ["Al", 0.7669, 0.3438, 0.909], ["Al", 0.7389, 0.5922, 0.1725], ["O", 0.9265, 0.0097, 0.8591], ["O", 0.9228, 0.8557, 0.2828], ["Mg", 0.2622, 0.3348, 0.2816], ["O", 0.0624, 0.6099, 0.4278], ["O", 0.1401, 0.4181, 0.8781], ["Al", 0.9534, 0.6375, 0.7309], ["O", 0.7953, 0.2505, 0.0228], ["Al", 0.1742, 0.0321, 0.2365], ["Al", 0.4364, 0.4949, 0.4806], ["Al", 0.1074, 0.6467, 0.9313], ["O", 0.9013, 0.4141, 0.9087], ["O", 0.8958, 0.0722, 0.5821], ["Al", 0.9284, 0.9802, 0.7055], ["O", 0.5164, 0.3703, 0.718], ["O", 0.8657, 0.7256, 0.4705], ["O", 0.1665, 0.6069, 0.2256], ["O", 0.3157, 0.2331, 0.9993], ["O", 0.7814, 0.6721, 0.0549], ["Mg", 0.173, 0.4719, 0.7234]]}, "run_times": ["r²SCAN and HSE06 on the channel's crystal in our DFT code (4 atoms): 11 s on 16 vCPUs (Intel Xeon).", "melt, quench and vibrations of the glass with PET-MAD, 6 runs (131 atoms): 1,795 to 3,274 s each on 4 vCPUs (AMD EPYC, Intel Xeon).", "r²SCAN relaxation of the glass in our DFT code, 6 runs (131 atoms): 74 to 202 s each on 16 vCPUs (AMD EPYC, Intel Xeon).", "levels of the glass in our DFT code, once with HSE06 and twice with dielectric-dependent PBE0, 6 runs (131 atoms): 227 to 406 s each on 16 vCPUs (AMD EPYC).", "melt and quench of the insulator on the channel with PET-MAD, 10 runs (308 atoms): 915 to 2,084 s each on 16 vCPUs (AMD EPYC, Intel Xeon).", "r²SCAN relaxation of the stack in our DFT code, 10 runs (398 atoms): 268 to 1,074 s each on 16 vCPUs (AMD EPYC, Intel Xeon)."]}